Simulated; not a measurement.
{"formula": "NiRhGaAl", "space_group": "Pmmm", "property": "Bader charges", "method": {"name": "r²SCAN, with Bader's analysis of the density", "program": "our DFT code", "known_error": "In our tests on over 100 crystals, our DFT code's and VASP's mean charges of an element differed by 0.01 e in the median, and by about 0.3 e at most, in perchlorates, where our DFT code's match a calculation with all the electrons."}, "notes": ["A Bader charge is not an oxidation state: in a salt it's usually smaller, and in an alloy it also counts how the atoms share the space.", "Our own script averages the atoms' charges, and gives any maximum of the density on a bond between two like atoms of a non-metal or metalloid to those atoms.", "Electrons between the atoms, as in an electride, count as an atom's unless the density has a maximum there."], "structure": {"cell": {"a": 3.264, "b": 3.928, "c": 3.97}, "sites": [["Ni", "1a", 0, 0, 0], ["Rh", "1g", 0, 0.5, 0.5], ["Ga", "1f", 0.5, 0.5, 0], ["Al", "1d", 0.5, 0, 0.5]], "relaxed_in": "r²SCAN", "starting_structure": "a calculated one from the Alexandria database"}, "values": {"mean_charges_e": {"Ni": -0.71, "Rh": -1.59, "Ga": 0.33, "Al": 1.97}, "mean_basin_volumes_Å3": {"Ni": 13.9, "Rh": 19.4, "Ga": 12.0, "Al": 5.6}}, "ground_state": {"method": "r²SCAN", "program": "our DFT code", "energy_above_hull_meV_per_atom": 100, "magnetic_order": "none"}, "run_times": {"this_property": ["Our DFT code, r²SCAN single point with Bader charges (4 atoms, 4,032 k-points): 47 s on 4 vCPUs (Intel Xeon)."]}}